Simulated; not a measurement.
{"formula": "Rb3MnSc2Se6", "space_group": "C2/m", "property": "electric field gradients and quadrupole couplings", "method": {"name": "r²SCAN+rVV10", "program": "dft", "known_error": "In our tests on 74 crystals, none a known magnet or with a U, 83 quadrupole couplings lay typically 10% from the measured ones, but small ones can be far off, and in four salts with nearly degenerate d orbitals Fe's Mössbauer splittings were mostly 1.6 to 3 times too large."}, "notes": ["The gradients are for atoms at rest. Vzz is the tensor's principal value of largest size. A coupling is the size of eQVzz/h, for the isotope's tabulated quadrupole moment Q (Stone, IAEA, INDC(NDS)-0833, 2021). A site's number counts its element's sites in the structure's order.", "The gradients are those of the magnetic state, whose order, uneven filling of the orbitals or slight distortion can give a site a gradient or an asymmetry that the structure's symmetry forbids. Where it makes a site's atoms differ, the largest is given. An NQR line leaves out the hyperfine field of that order, which would split it.", "The remaining notes are on the crystal's structure and ground state.", "Without a U, the gap in r²SCAN+rVV10 of a compound with moments on an open d shell can be several times too narrow.", "r²SCAN+rVV10 can choose the wrong magnetic order, or give one to a crystal that really has none."], "caution": "Some of these results are doubtful; see the notes after them.", "values": {"sites": {"Rb1": {"Vzz_1e21_V_per_m2": -8.44, "asymmetry": 0.5, "isotope": "87Rb", "quadrupole_coupling_size_MHz": 27.3, "highest_NQR_line_MHz": 14.2}, "Rb2": {"Vzz_1e21_V_per_m2": -7.43, "asymmetry": 0.0, "isotope": "87Rb", "quadrupole_coupling_size_MHz": 24.0, "highest_NQR_line_MHz": 12.0}, "Mn": {"Vzz_1e21_V_per_m2": -1.56, "asymmetry": 0.11, "isotope": "55Mn", "quadrupole_coupling_size_MHz": 12.5, "highest_NQR_line_MHz": 3.73}, "Sc": {"Vzz_1e21_V_per_m2": 1.93, "asymmetry": 0.29, "Vzz_axis": "towards a neighbouring Se", "isotope": "45Sc", "quadrupole_coupling_size_MHz": 10.2, "highest_NQR_line_MHz": 2.18}, "Se1": {"Vzz_1e21_V_per_m2": 1.75, "asymmetry": 0.93}, "Se2": {"Vzz_1e21_V_per_m2": 13.9, "asymmetry": 0.31}}}, "structure": {"cell": {"a": 6.993, "b": 11.689, "c": 8.184, "beta": 107.3}, "sites": [["Rb", "2a", 0, 0, 0], ["Rb", "4g", 0, 0.3277, 0], ["Mn", "2d", 0, 0.5, 0.5], ["Sc", "4h", 0, 0.1626, 0.5], ["Se", "4i", 0.2264, 0, 0.6965], ["Se", "8j", 0.2168, 0.3403, 0.6793]], "relaxed_in": "r²SCAN+rVV10", "starting_structure": "a calculated one from the Alexandria database"}, "ground_state": {"method": "r²SCAN+rVV10", "program": "dft", "energy_above_hull_meV_per_atom": 53, "magnetic_order": "antiferromagnetic", "kind_of_order_is_decided_in_this_method": false}, "notes_on_the_results": {"notes": ["Where the asymmetry is near 1, Vzz's sign and axis say little.", "The remaining notes are on the crystal's structure and ground state.", "The magnetic order is undecided, since the lowest states are too close to rank with confidence.", "The gap depends on the order: in r²SCAN+rVV10 and on the same k-points, another state, with a net moment of 4.0 μB per formula unit, has a gap that is 0.08 eV narrower."]}, "run_times": {"this_property": ["r²SCAN+rVV10 single point with electric field gradients (24 atoms, 64 k-points, spin-polarised): 1.7 min on 16 vCPUs (Intel Xeon)."]}}